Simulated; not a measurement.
{"material": "amorphous Si₉₁B₉ oxynitride with 24% N", "family": "silicate glasses and oxynitrides", "design": {"base": "Si", "second": "B", "second_percent": 9, "third": null, "third_percent": 0, "fourth": null, "fourth_percent": 0, "nitrogen": 24}, "nominal_atomic_percent": {"B": 3.28, "N": 15.26, "O": 48.32, "Si": 33.14}, "method": "One cell of this glass, which learned potentials quenched from the melt and DFT then relaxed. One cell's values scatter about the glass's. Springs kept the hot anions from pairing. So fast a quench leaves more disorder than a real glass has, and the composition may really crystallise or unmix. VASP then calculated the cells in r²SCAN+rVV10 at one k-point, without spin. A cell counts as relaxed if no force is over 0.15 eV/Å. A learned potential proposes how the ions follow a strain or a field, and directions in which it slides are pinned. That can leave one cell's modulus a fifth too high. The moduli are Voigt's averages, an upper bound. Neighbours are counted within 1.32 times the cation's usual distance to its three nearest anions, and their means are over the cations. The mean bond length averages each kind of bond's median. The formation energy is from the elements' crystals and molecules, whose runs had their own cutoff and k-meshes, with no correction. The electrons' responses are plain r²SCAN's. The spectrum is of independent electrons on a finer mesh, with the empty bands raised by HSE06's shift. Tauc's line is fitted where α is 30,000 to 200,000 per cm, and no gap is given where it ends well below the cells' lowest transitions. The index is at 633 nm, from ε∞ in a finite field, with that spectrum's dispersion.", "check_against_measurements": {"summary": "Against measurements on dense films and bulk glasses of oxides and oxynitrides, this method's mean error, and its root-mean-square error in a change, were: density 1% low and 5% (45 cases); Young's modulus 18% low and 21% (29 cases); index 1% high and 3% (34 cases); dielectric constant κ 3% low and 37% (76 cases); Tauc gap 13% low and 23% (31 cases, and 1 with no value). Over amorphous materials of all sorts, they were 1% high and 2% for 50 bond lengths, and 1% high and 13% for 53 coordination numbers. No formation energy or thermal conductivity was compared.", "properties": {"density": {"bar": "met", "least_change_taken_as_resolved": "12%"}, "Young's modulus": {"bar": "missed, with an error in a change of 21% (23% among films), against a bar of 11% and 64% for predicting no change", "least_change_taken_as_resolved": "26%"}, "refractive index": {"bar": "missed, with an error in a change of 4.1% among films, against a bar of 3.5% and 19% for predicting no change", "least_change_taken_as_resolved": "7%"}, "dielectric constant κ": {"bar": "missed, with an error in a change of 37% (45% among films), against a bar of 15% and 90% for predicting no change", "least_change_taken_as_resolved": "45%"}, "Tauc gap": {"bar": "missed, with an error in a change of 23%, against a bar of 9% and 39% for predicting no change", "least_change_taken_as_resolved": "26%"}, "mean bond length": {"bar": "missed, with an error in a change of 2.7% among films, against a bar of 2% and 22% for predicting no change", "least_change_taken_as_resolved": "4%"}, "mean coordination number": {"bar": "missed, with an error in a change of 13% (15% among films), against a bar of 10% and 69% for predicting no change", "least_change_taken_as_resolved": "17%"}}}, "caution": "Some of these results are doubtful; see the notes after them.", "atoms_in_the_cell": {"B": 3, "N": 15, "O": 48, "Si": 33}, "density_g_per_cm3": 2.328, "youngs_modulus_gpa": 79.828, "mean_coordination": 3.917, "mean_bond_length_angstrom": 1.648, "formation_energy_ev_per_atom": -2.357, "bulk_modulus_gpa": 49.962, "shear_modulus_gpa": 32.353, "failures": [], "structure_from_the_learned_potential": {"cubic_cell_side_angstrom": 11.139, "positions_angstrom": {"B": [[7.195, 10.855, 10.08], [10.774, 8.043, 5.857], [6.313, 4.246, 10.902]], "N": [[1.008, 3.298, 0.357], [0.846, 2.941, 3.366], [2.232, 7.429, 9.852], [6.159, 0.279, 9.204], [7.438, 4.951, 10.267], [11.06, 4.538, 5.723], [5.602, 8.868, 7.733], [2.911, 0.989, 2.849], [9.866, 1.748, 1.383], [9.501, 2.193, 6.459], [4.889, 7.065, 5.515], [4.109, 6.373, 8.284], [7.803, 0.792, 10.837], [4.229, 9.16, 9.757], [10.047, 3.916, 10.349]], "O": [[3.345, 10.869, 5.221], [2.92, 7.286, 3.534], [7.886, 2.661, 8.986], [5.486, 7.565, 2.952], [1.864, 4.874, 9.687], [5.382, 0.838, 4.056], [3.556, 3.177, 1.92], [9.864, 1.148, 3.971], [10.476, 7.461, 7.071], [10.719, 8.389, 9.559], [3.316, 3.158, 4.492], [8.904, 9.351, 7.714], [7.489, 2.13, 4.657], [9.97, 9.002, 5.331], [4.554, 5.232, 3.288], [4.886, 4.413, 6.356], [2.745, 1.114, 0.166], [8.122, 7.477, 0.448], [2.333, 5.591, 5.246], [2.393, 2.259, 9.1], [6.058, 3.123, 2.795], [7.501, 9.543, 10.212], [9.745, 3.8, 3.338], [6.374, 9.318, 1.373], [8.304, 11.027, 5.678], [3.879, 8.248, 0.998], [7.558, 0.878, 2.436], [4.286, 9.824, 2.999], [0.201, 1.314, 10.264], [0.249, 3.266, 7.941], [1.452, 8.978, 0.277], [4.269, 1.876, 6.557], [1.769, 1.16, 6.797], [1.465, 6.075, 7.592], [2.418, 3.686, 6.859], [9.204, 4.593, 7.886], [7.392, 8.598, 5.624], [5.57, 4.788, 0.818], [5.211, 0.934, 1.222], [8.873, 10.092, 1.252], [3.745, 10.919, 7.873], [8.6, 7.034, 9.034], [0.757, 7.704, 5.139], [6.494, 6.494, 7.209], [5.909, 2.978, 10.522], [0.596, 5.761, 3.368], [6.061, 7.179, 10.015], [0.176, 6.283, 11.112]], "Si": [[10.599, 2.5, 0.032], [2.477, 2.578, 3.236], [6.819, 1.799, 9.849], [7.773, 9.06, 0.62], [4.994, 10.252, 8.643], [8.814, 1.388, 5.255], [8.641, 9.55, 6.105], [1.381, 5.019, 6.414], [11.132, 4.364, 3.987], [3.762, 1.384, 1.378], [4.985, 4.132, 2.192], [4.013, 0.047, 3.767], [8.548, 0.583, 1.216], [4.999, 7.789, 8.971], [1.584, 2.448, 7.743], [0.709, 7.758, 10.538], [6.581, 1.706, 3.401], [10.087, 3.593, 6.907], [2.496, 6.142, 8.852], [10.358, 2.282, 2.958], [9.658, 8.059, 8.369], [4.458, 6.762, 3.882], [7.576, 6.674, 10.245], [3.004, 8.614, 10.828], [6.171, 7.943, 6.409], [0.503, 4.725, 10.632], [5.014, 8.787, 2.015], [8.642, 4.065, 9.327], [1.617, 6.69, 4.246], [4.989, 5.942, 6.845], [1.676, 2.008, 10.533], [3.838, 3.29, 5.982], [3.285, 0.563, 6.583]]}}, "structure_relaxed_by_dft": {"cubic_cell_side_angstrom": 11.138, "positions_angstrom": {"B": [[7.211, 10.847, 10.072], [10.77, 8.039, 5.858], [6.305, 4.247, 10.892]], "N": [[1.002, 3.3, 0.358], [0.842, 2.934, 3.357], [2.231, 7.43, 9.849], [6.17, 0.276, 9.198], [7.434, 4.95, 10.27], [11.06, 4.538, 5.716], [5.616, 8.868, 7.733], [2.925, 0.985, 2.85], [9.857, 1.754, 1.383], [9.52, 2.183, 6.468], [4.911, 7.057, 5.507], [4.111, 6.369, 8.281], [7.8, 0.792, 10.842], [4.226, 9.156, 9.746], [10.049, 3.922, 10.338]], "O": [[3.352, 10.859, 5.232], [2.926, 7.289, 3.54], [7.895, 2.658, 8.991], [5.495, 7.552, 2.936], [1.872, 4.873, 9.699], [5.38, 0.839, 4.062], [3.548, 3.174, 1.912], [9.85, 1.152, 3.974], [10.467, 7.455, 7.074], [10.718, 8.399, 9.549], [3.306, 3.155, 4.49], [8.882, 9.34, 7.706], [7.488, 2.146, 4.673], [9.971, 9.006, 5.333], [4.532, 5.229, 3.284], [4.891, 4.41, 6.356], [2.737, 1.105, 0.171], [8.121, 7.475, 0.459], [2.343, 5.588, 5.257], [2.397, 2.268, 9.105], [6.043, 3.124, 2.803], [7.527, 9.538, 10.205], [9.741, 3.803, 3.338], [6.37, 9.323, 1.356], [8.293, 11.033, 5.678], [3.874, 8.254, 0.999], [7.55, 0.889, 2.443], [4.304, 9.815, 3.011], [0.201, 1.314, 10.26], [0.257, 3.288, 7.936], [1.45, 8.994, 0.264], [4.263, 1.878, 6.556], [1.766, 1.163, 6.803], [1.46, 6.067, 7.604], [2.422, 3.688, 6.863], [9.195, 4.594, 7.877], [7.387, 8.602, 5.602], [5.561, 4.782, 0.814], [5.214, 0.927, 1.197], [8.871, 10.094, 1.261], [3.744, 10.917, 7.88], [8.606, 7.023, 9.047], [0.756, 7.691, 5.146], [6.499, 6.498, 7.22], [5.894, 2.98, 10.499], [0.616, 5.75, 3.365], [6.059, 7.178, 10.02], [0.174, 6.292, 11.102]], "Si": [[10.589, 2.502, 0.028], [2.474, 2.57, 3.231], [6.817, 1.795, 9.851], [7.777, 9.06, 0.622], [5.001, 10.246, 8.64], [8.812, 1.394, 5.267], [8.633, 9.553, 6.095], [1.375, 5.023, 6.419], [11.134, 4.362, 3.984], [3.764, 1.374, 1.375], [4.975, 4.133, 2.188], [4.012, 0.038, 3.773], [8.541, 0.587, 1.224], [5.005, 7.784, 8.964], [1.583, 2.456, 7.749], [0.707, 7.769, 10.531], [6.58, 1.715, 3.417], [10.087, 3.597, 6.904], [2.502, 6.138, 8.858], [10.351, 2.282, 2.957], [9.647, 8.056, 8.367], [4.466, 6.761, 3.879], [7.574, 6.67, 10.255], [3.006, 8.615, 10.821], [6.176, 7.944, 6.404], [0.502, 4.727, 10.634], [5.019, 8.783, 2.012], [8.64, 4.069, 9.326], [1.625, 6.687, 4.251], [4.995, 5.941, 6.844], [1.677, 2.012, 10.54], [3.836, 3.293, 5.976], [3.283, 0.561, 6.59]]}}, "notes_on_the_results": {"known_limit": "Over the 6 cells of amorphous Si₉₁B₉ oxynitride with 24% N, 5 of the 20 B atoms have only two neighbours. The learned potential's fast quench often leaves such atoms, so boron's coordination here, and the properties that depend on it, needn't be a real glass's."}, "run_times": ["melt and quench on the learned potential PET-MAD-S 1.6 (with VASP's single points, to correct its pressure), 6 runs (99 to 104 atoms): 3,962 to 7,757 s each on 4 vCPUs (AMD EPYC, Intel Xeon).", "r²SCAN+rVV10 relaxation in VASP, 6 runs (99 to 104 atoms): 279 to 809 s each on 16 vCPUs (AMD EPYC).", "r²SCAN response to a field in VASP, 4 runs (99 to 104 atoms): 454 to 1,887 s each on 16 vCPUs (AMD EPYC, Intel Xeon).", "r²SCAN+rVV10 force constants in VASP, 4 runs (99 to 104 atoms): 305 to 564 s each on 16 vCPUs (AMD EPYC, Intel Xeon).", "r²SCAN+rVV10 elastic constants in VASP, 6 runs (99 to 104 atoms): 670 to 1,253 s each on 16 vCPUs (AMD EPYC, Intel Xeon).", "HSE06 levels in VASP, 4 runs (99 to 104 atoms): 136 to 186 s each on 16 vCPUs (AMD EPYC).", "r²SCAN optical spectrum in VASP, 4 runs (99 to 104 atoms): 373 to 669 s each on 16 vCPUs (AMD EPYC).", "r²SCAN response to a field in VASP (again, by damped steps, as the Born charges had missed their sum rule) (104 atoms): 899 s on 16 vCPUs (Intel Xeon)."]}